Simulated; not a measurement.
{"formula": "Rb2Pt(CN)4", "space_group": "Imma", "property": "point defect", "of": {"defect": "Cr on Pt's site"}, "method": {"name": "r²SCAN supercell at one k-point, searched from several starting structures in PBEsol, corrected for its size, and set against HSE06's band edges", "program": "VASP 6.6.1, with our DFT code for the band edges and the permittivity, and pydefect 0.10.1 for the correction", "known_error": "Twenty-nine levels of Ti to Cu, nearly all in tetrahedral semiconductors, were 0.2 eV from measured ones on average, but both in gaps of over 3.5 eV were 0.8 too high; formation energies were 0.5 eV off for Schottky and Frenkel pairs, nearly all in halides, and a like calculation of neutral oxygen vacancies was 0.8 eV off."}, "notes": ["Charges from +4 to −2 were calculated, in a supercell of 66 atoms whose images lie 11.2 Å apart. There, at one mean-value k-point, away from Γ, VASP relaxed 36 defect structures with PBEsol, and then, with r²SCAN, the best at each charge that the defect held. A relaxation stops, often at its first step in the second functional, once it is predicted to gain under 4 meV more in the first or 8 meV in the second, and that gain is counted. One that runs out of steps may have up to 50 meV left. The size correction (after Kumagai and Oba) uses a static permittivity of 4.6 to 5.6 by axis.", "The band edges are HSE06's, by our DFT code, 3.5 eV apart. Aligned by the mean electrostatic potential, HSE06's valence-band top lies 0.56 eV below r²SCAN's, and its conduction-band bottom 0.33 eV above r²SCAN's, whose gap is 2.60 eV with the supercell's settings. These values leave out spin–orbit coupling, which narrows the ground state's gap by 0.19 eV. Unless it is said below, a deep level stays put while those edges move, so its depth changes by that edge's shift.", "Only the nearest neighbours are listed, so longer bonds may be left out.", "The remaining notes are on the crystal's structure and ground state.", "The gap in r²SCAN is typically 20 to 30% too narrow, by our tests.", "With spin–orbit coupling a gap in r²SCAN is usually too narrow, so it needn't be nearer the real one than the gap without."], "caution": "Some of these results are doubtful; see the notes after them.", "values": {"stable_charges": null, "transition_levels": null, "formation_energy_with_fermi_level_at_valence_band_top_eV": null, "formation_energy_with_fermi_level_in_mid_gap_eV": null}, "structure": {"cell": {"a": 7.435, "b": 11.167, "c": 11.184}, "sites": [["Rb", "4a", 0, 0, 0], ["Rb", "4e", 0, 0.25, 0.7221], ["Pt", "4c", 0.25, 0.25, 0.25], ["C", "8g", 0.25, 0.0727, 0.25], ["C", "8i", 0.2373, 0.25, 0.0733], ["N", "8g", 0.25, 0.5315, 0.25], ["N", "8i", 0.2206, 0.25, 0.9699]], "relaxed_in": "r²SCAN", "starting_structure": "a measured one from the Crystallography Open Database"}, "ground_state": {"method": "r²SCAN", "program": "our DFT code", "energy_above_hull_meV_per_atom": 0, "magnetic_order": "none"}, "notes_on_the_results": {"notes": ["The defect's levels aren't settled, since at a charge of +2 a run didn't finish or didn't settle, and at a charge of +3 the whole cell rearranged. Started from the same rearrangement, the perfect supercell gains nothing that matters in PBEsol, so the rearrangement is the defect's own, and reaches too far for this cell.", "The study goes on without counting those runs of the defect, so none of the numbers below is settled. That leaves no calculated state at a charge of +3, though one there may be stable. It may lie far lower, so any formation energy below may be far too high, and any charge beyond those that were calculated is a guess. As the Fermi level rises through the gap, the defect's charge goes from +1 to 0. (+1/0) lies 0.70 eV above the valence-band top and 2.78 eV below the conduction-band bottom.", "At a charge of +1, with three unpaired electrons and 80% of the atoms' spin on one Cr, it has 4 C at 1.97 to 2.04 Å and 1 Pt at 2.70 Å, where Pt had 4 C at 1.98 Å, and lies 1.3 Å off the site, and 2 C atoms have moved 0.9 Å off their sites. At a charge of 0, with four unpaired electrons and 85% of the atoms' spin on one Cr, it has 4 C at 2.06 Å, where Pt had 4 C at 1.98 Å.", "Formation energy, not settled: 2.52 eV with the Fermi level in mid-gap (1.82 eV at the valence-band top and 2.52 eV at the conduction-band bottom), with chemical potentials, counted from the elements at 0 K, of −1.64 eV for Cr and 0.00 eV for Pt, in equilibrium with elemental C, elemental Pt, solid Rb₂CN₂ from the Materials Project and solid CrN from the Materials Project. By these energies the crystal can't form from N₂ at 1000 K and 1 bar (−1.03 eV for N), so the growth that needs the least of that gas is taken, whether or not it is the best.", "At a charge of +1 the defect can capture an electron from the conduction-band bottom, which frees 2.78 eV. Its luminescence isn't settled, since its levels aren't, so these numbers are only for information. The atoms then move, by 12.2 amu^½ Å in mass-weighted distance, and give 1.46 eV to phonons, so the emission peaks at 1.33 eV. Of that relaxation, 0.31 eV is the correction for the cell's size, mostly for the ions' polarisation beyond it. The motion and its forces are only those within the cell. By the forces that set off that motion, the phonons' mean energy is 25 meV, and so the Huang–Rhys factor is 58. That makes the band 0.45 eV wide at half its height in the cold, and 0.67 eV at 300 K. The two states' parabolas cross 0.30 eV up, which is the classical barrier to capture without light. Any error in HSE06's gap passes into these energies.", "At a charge of +4, +3, +2 and 0 at least one starting structure didn't settle, or rearranged the whole cell, and is left out. Where Cr has a partly filled d or f shell, its levels are less sure, since r²SCAN misplaces such a shell."]}, "run_times": {"this_property": ["Our DFT code, HSE06 single point with band energies (22 atoms, 3×3×3 k-mesh, bands at 1 k-point): 1.8 min on 16 vCPUs (AMD EPYC).", "Our DFT code, r²SCAN single point with band energies (22 atoms, 45 k-points, bands at 4 k-points): 14 s on 4 vCPUs (AMD EPYC).", "Our DFT code, r²SCAN DFPT Γ-point phonons, permittivity and Born charges with their ground state (22 atoms, 32 k-points, further k-points of its own for the field's response): 7 s on one H100 GPU.", "pydefect, finite-size charge corrections, 36 runs: 2 to 4 s each on 4 vCPUs, summing to 79 s.", "Its runs, timed or not, include those on the perfect crystal, and any on an element, but not those behind its hull of competing phases."]}}